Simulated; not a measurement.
{"formula": "ZrFe4Rh", "space_group": "F-43m", "property": "orbital make-up of the electronic states", "method": {"name": "r²SCAN, with Löwdin's projections of the states", "program": "our DFT code", "known_error": "In our tests on 61 crystals, our DFT code and VASP agreed within 0.05 eV on a centre and 1 point on a share nine times in ten, but another choice of orbitals often changes a share by 10 to 60% of itself, and typically moves a centre by 0.1 eV, or by 0.3 for an early metal's d and 0.7 for a metal's p."}, "notes": ["Our DFT code projects the states on free atoms' orbitals, made orthogonal by Löwdin's method, and our own script averages over energy, so counts and shares are approximate.", "A shell's centre is the mean energy of the middle 80% of its filled states, over all its element's atoms, and its marks are the means around their 10% and 90% points. Its count includes its share of the bonds, so a formally empty shell has one too.", "Energies are from the Fermi level, and states are counted down to −12 eV, or −17 for Zr 4d. A shell may have gaps between its marks, so its centre is a mean and needn't be a level. Weight in a distant band can pull a mark far out, and the centre too.", "Densities of states are of both spins, and are converged to about 5%, except beside narrow peaks and in dips. Those at the Fermi level are averaged over about 0.1 eV, so beside a steep edge they take in its tail.", "The rest of the states lies in shells that aren't named, such as most elements' outer s, or in no orbital, as between the atoms. Most metals' empty p shells aren't projected on, so their neighbours' counts and shares take in part of that weight.", "The remaining notes are on the crystal's structure and ground state.", "r²SCAN puts the magnetic metals Cr, Fe and Co too low in energy beside many of their compounds, so one that has been made can seem unstable, most of all where that element is among its competing phases.", "r²SCAN can give a metal moments that are too large, or that the real one lacks, and can choose the wrong order."], "caution": "The crystal's structure or ground state is in some doubt; see the notes after the results.", "values": {"filled_shells": {"Zr 4d": {"electrons_per_atom": 3.2, "centre_eV": -2.56, "lower_mark_eV": -4.9, "upper_mark_eV": -0.7}, "Fe 3d": {"electrons_per_atom": 6.7, "centre_eV": -2.64, "lower_mark_eV": -4.6, "upper_mark_eV": -1.0}, "Rh 4d": {"electrons_per_atom": 8.3, "centre_eV": -2.71, "lower_mark_eV": -4.5, "upper_mark_eV": -1.2}}, "states_at_the_fermi_level_per_eV_per_atom": 0.74, "mean_states_per_eV_per_atom_in_ranges_from_the_fermi_level": {"−1.5 to 0 eV": 1.08, "−0.3 to 0 eV": 0.66, "0 to 0.3 eV": 0.92, "0 to 1.5 eV": 0.77}, "shares_at_the_fermi_level_percent": {"Fe 3d": 57, "Rh 4d": 17, "Zr 4d": 15, "the rest": 11}, "states_at_the_fermi_level_per_eV_per_atom_of_its_element": {"Zr 4d": 0.66, "Fe 3d": 0.63, "Rh 4d": 0.76}}, "structure": {"cell": {"a": 6.908}, "sites": [["Zr", "4a", 0, 0, 0], ["Fe", "16e", 0.6245, 0.6245, 0.6245], ["Rh", "4c", 0.25, 0.25, 0.25]], "relaxed_in": "r²SCAN", "starting_structure": "a calculated one from the Alexandria database"}, "ground_state": {"method": "r²SCAN", "program": "our DFT code", "energy_above_hull_meV_per_atom": 95, "magnetic_order": "ferromagnetic"}, "notes_on_the_results": {"notes": ["Within 1.5 eV of the Fermi level the density of states, per eV and atom and averaged over about 0.1 eV, is highest (2.03) at the lower end of that range. Within 1.5 eV of the Fermi level it is lowest (0.34) at −0.60 eV.", "The remaining notes are on the crystal's structure and ground state.", "The ground state leaves out spin–orbit coupling, which is strong on Rh, and can change or remove the moments, and with them the order and any gap."]}, "run_times": {"this_property": ["Our DFT code, r²SCAN single point with density of states (6 atoms, 9×9×9 k-mesh, 17×17×17 k-mesh for the density of states, spin-polarised): 72 s on 4 vCPUs (AMD EPYC)."]}}